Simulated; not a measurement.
{"formula": "Ti2N", "space_group": "P4_2/mnm", "property": "electric field gradients and quadrupole couplings", "method": {"name": "r²SCAN", "program": "dft", "known_error": "In our tests on 74 crystals, 83 quadrupole couplings of various elements lay typically 10% from the measured ones, and within 25% four times in five, though small ones can be far off."}, "notes": ["The gradients are for atoms at rest. Vzz is the tensor's principal value of largest size. A coupling is the size of eQVzz/h, for the isotope's tabulated quadrupole moment Q (Stone, IAEA, INDC(NDS)-0833, 2021)."], "caution": "Some of these results are doubtful; see the notes after them.", "structure": {"cell": {"a": 4.936, "c": 3.022}, "sites": [["Ti", "4f", 0.2968, 0.2968, 0], ["N", "2a", 0, 0, 0]], "relaxed_in": "r²SCAN", "starting_structure": "a measured one from the Crystallography Open Database"}, "values": {"sites": {"Ti": {"Vzz_1e21_V_per_m2": 5.11, "asymmetry": 0.68, "isotope": "49Ti", "quadrupole_coupling_size_MHz": 30.5, "highest_NQR_line_MHz": 6.22}, "N": {"Vzz_1e21_V_per_m2": 0.34, "asymmetry": 0.03, "Vzz_axis": "at right angles to c", "isotope": "14N", "quadrupole_coupling_size_MHz": 0.167, "highest_NQR_line_MHz": 0.126}}}, "ground_state": {"method": "r²SCAN", "program": "dft", "energy_above_hull_meV_per_atom": 0, "magnetic_order": "none"}, "notes_on_the_results": {"notes": ["By Löwdin's projections, N's p orbital along the axis of Vzz holds 1.42 electrons, and the two across it 1.42 each on average. These counts move charge from anions to cations, so they compare only between sites with like neighbours, and to about 0.03 electron. So small an imbalance says little about the gradient.", "At Ti, a coarser mesh of k-points may change the gradient by up to a quarter, or by 0.04 × 10²¹ V/m² where it is small."]}, "run_times": {"this_property": ["r²SCAN single point with electric field gradients (6 atoms, 5,184 k-points): 4 s on 16 vCPUs (AMD EPYC).", "r²SCAN single point with electric field gradients (6 atoms, 2,430 k-points): 9 s on 4 vCPUs (AMD EPYC).", "r²SCAN single point (6 atoms, 1,100 k-points): 5 s on 4 vCPUs (AMD EPYC).", "Together these used 2.0 vCPU-minutes."]}}